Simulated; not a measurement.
{"formula": "Ag2BeSnSe4", "space_group": "I-4", "property": "point defect", "of": {"defect": "interstitial H"}, "method": {"name": "r²SCAN+rVV10 supercell at one k-point, searched from several starting structures in PBEsol, corrected for its size, and set against HSE06's band edges", "program": "VASP 6.6.1, with our DFT code for the band edges and the permittivity, and pydefect 0.10.1 for the correction", "known_error": "Hydrogen's levels were 0.07 eV from measured ones on average in eight semiconductors; formation energies were 0.5 eV off for Schottky and Frenkel pairs, nearly all in halides, and a like calculation of neutral oxygen vacancies was 0.8 eV off."}, "notes": ["Charges from +1 to −1 were calculated, in a supercell of 48 atoms whose images lie 10.9 Å apart. There, at one mean-value k-point, away from Γ, VASP relaxed ten defect structures with PBEsol, and then, with r²SCAN+rVV10, the best at each charge that the defect held. A relaxation stops, often at its first step in the second functional, once it is predicted to gain under 4 meV more in the first or 8 meV in the second, and that gain is counted. One that runs out of steps may have up to 50 meV left. The size correction (after Kumagai and Oba) uses a static permittivity of 10.9 to 11.1 by axis.", "H₂ is taken as no richer than at 1000 K and 1 bar, and all else is at 0 K.", "Only its likeliest places were calculated, so a lower one may have been missed. Only the nearest neighbours are listed, so longer bonds may be left out.", "The remaining notes are on the crystal's structure and ground state.", "r²SCAN+rVV10 puts Cu's and Ag's filled d levels too high, so such a compound's gap is typically 0.6 to 1.1 eV too narrow, and can close."], "caution": "Some of these results are doubtful; see the notes after them.", "values": {"host_band_gap_eV": 1.43, "stable_charges": [1, -1], "further_charges_may_be_stable": true, "transition_levels": [{"charges": "+1/-1", "above_valence_band_eV": 1.16, "below_conduction_band_eV": 0.28}], "formation_energy_with_fermi_level_at_valence_band_top_eV": {"+1": 0.74, "-1": 3.05}, "formation_energy_with_fermi_level_in_mid_gap_eV": 1.45, "growth_for_these_energies": {"favours_the_defect": "most", "chemical_potentials_from_elements_at_0_K_eV": {"H": -0.71}, "in_equilibrium_with": ["H₂ gas at 1000 K and 1 bar"]}}, "structure": {"cell": {"a": 5.965, "c": 10.844}, "sites": [["Ag", "2a", 0, 0, 0], ["Ag", "2c", 0, 0.5, 0.25], ["Be", "2b", 0, 0, 0.5], ["Sn", "2d", 0, 0.5, 0.75], ["Se", "8g", 0.2159, 0.227, 0.6127]], "relaxed_in": "r²SCAN+rVV10", "starting_structure": "a calculated one from the Alexandria database"}, "ground_state": {"method": "r²SCAN+rVV10", "program": "our DFT code", "energy_above_hull_meV_per_atom": 15, "magnetic_order": "none"}, "notes_on_the_results": {"notes": ["Aligned by the mean electrostatic potential, HSE06's valence-band top lies 0.36 eV below r²SCAN+rVV10's, and its conduction-band bottom 0.22 eV above r²SCAN+rVV10's, whose gap is 0.85 eV with the supercell's settings. These values leave out spin–orbit coupling, which narrows the ground state's gap by 0.04 eV. Unless it is said below, a deep level stays put while those edges move, so its depth changes by that edge's shift.", "The level (+1/−1) is where those two charges cross, but the charge 0 may be stable between them, since the search for a trapped electron found only one that has at most a quarter of its orbital on any one atom, and whose depth this method can't give. The charge of −1 may not be stable at all, since the state at a charge of 0 may lie lower.", "At a charge of +1, it has 1 Se at 1.52 Å. At a charge of −1, it has 1 Sn at 1.79 Å.", "These further numbers aren't settled. By r²SCAN+rVV10's own states, at +1, 0 and −1, (+1/0) lies 0.08 eV inside the conduction band. At a charge of 0 the search for a trapped electron found one that is bound by 0.05 eV, but only 24% of it lies on its leading atom. The distortion that traps the electron costs 0.35 eV, so that its light would peak at 1.03 eV."]}, "run_times": {"this_property": ["Our DFT code, r²SCAN single point, 2 runs (8 atoms): 10 s (4×4×4 k-mesh) and 19 s (200 k-points) on 4 vCPUs (AMD EPYC).", "Our DFT code, r²SCAN single point with band energies, 3 runs (8 atoms): from 12 s (5×5×5 k-mesh, bands at 4 k-points) to 32 s (128 k-points, bands at 97 k-points) on 4 vCPUs (AMD EPYC), summing to 59 s.", "Our DFT code, HSE06 single point with band energies (8 atoms, 75 k-points, bands at 2 k-points): 68 s on 16 vCPUs (AMD EPYC).", "Our DFT code, r²SCAN DFPT Γ-point phonons, permittivity and Born charges with their ground state (8 atoms, 128 k-points, 9×9×9 k-mesh for the density and further k-points of its own for the field's response): 1.9 min on 16 vCPUs (AMD EPYC).", "pydefect, finite-size charge corrections, 14 runs: 2 to 3 s each on 4 vCPUs (AMD EPYC), summing to 33 s.", "Its runs, timed or not, include those on the perfect crystal, and any on an element, but not those behind its hull of competing phases."]}}